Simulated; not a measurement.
{"formula": "BaSn3", "space_group": "P6_3/mmc", "property": "optical response and colour of a metal", "method": {"name": "r²SCAN", "program": "dft", "known_error": "In our tests on 21 metals, its reflectance near 633 nm missed the measured one by 4 percentage points in the median, but by 19 to 28 in copper, TiN and AuAl₂, and in an earlier test by 38 in VN."}, "notes": ["The spectrum is that of independent particles, without local fields or spin–orbit coupling. The free electrons' damping isn't calculated, but taken as 0.1 eV. The transitions between bands are smeared by 0.1 eV, and their lifetimes, which would smooth peaks and dips, are left out.", "A reflectance is a flat surface's at normal incidence, and the colour is that of its mirror reflection in daylight. They and ε are means over polarisations. The film is free-standing and has that mean ε, and the sunlight is AM1.5G. The sphere is far smaller than the wavelength, and a value for a range is a mean over photon energy. The dip is the lowest clear local minimum from 390 to 750 nm, and its place is only rough.", "The lowest plasmon is taken as the first energy at which ε₁ rises through zero with an ε₂ under 2, or under 5 if that zero is sharp. The strongest peak of energy loss can lie far higher. Over 8 eV ε₁ often grazes zero, so the plasmon can be many eV wide, and another zero could have counted. Its energy hasn't been tested against measurement.", "The remaining notes are on the crystal's structure and ground state.", "r²SCAN puts grey tin, the reference for Sn, about 0.1 eV per atom too far below white tin, the metal (against the real difference in Mehl et al., arXiv:2010.07168). So a metal's formation energy can be about 0.1 eV too high for each Sn atom, as our fit to measured intermetallics also finds, with a wide scatter. That changes its energy above the hull only where elemental Sn is a competing phase."], "caution": "The crystal's structure or ground state is in some doubt; see the notes after the results.", "structure": {"cell": {"a": 7.424, "c": 5.415}, "sites": [["Ba", "2c", "1/3", "2/3", 0.25], ["Sn", "6h", 0.8617, 0.7234, 0.25]], "relaxed_in": "r²SCAN", "starting_structure": "a measured one from the Crystallography Open Database"}, "values": {"unscreened_plasma_energy_of_free_electrons_eV": 5.25, "least_unscreened_plasma_energy_over_polarisations_eV": 2.67, "polarisation_of_plasmon_and_onset": "along c", "lowest_plasmon_eV": 11.26, "interband_onset_eV": null, "reflectance_percent": {"450 nm": 62, "550 nm": 57, "633 nm": 61, "650 nm": 61}, "permittivity_at_633_nm": {"ε1": 3.7, "ε2": 20}, "dip_in_reflectance": {"wavelength_nm": 530, "reflectance_percent": 57}, "interband_ε2": {"0.5 eV": 34, "0.75 eV": 22, "1 eV": 13, "1.25 eV": 12, "1.5 eV": 14, "2 eV": 19, "3 eV": 17, "5 eV": 5.9}, "colour_CIELAB": {"L*": 81, "a*": 4, "b*": -2, "C*": 4}, "sunlight_absorbed_by_an_opaque_piece_percent": 40, "daylight_through_a_10_nm_film_percent": 22, "width_of_hyperbolic_range_eV": 0.55, "absorption_of_a_small_sphere_in_water_um2_per_um3": {"400 to 700 nm": 11, "700 to 1350 nm": 3.5}, "mean_interband_ε2_from_800_to_2500_nm": 17}, "ground_state": {"method": "r²SCAN", "program": "dft", "energy_above_hull_meV_per_atom": 28, "magnetic_order": "none"}, "notes_on_the_results": {"notes": ["The free electrons' plasma energy is 5.25 eV (2.7 across c and 8.3 along c). The plasmon is given for light polarised along c, where the crystal conducts best. With the transitions between bands, the lowest plasmon lies at 11.26 eV, where that polarisation's ε₁ rises through zero and ε₂, with the free electrons' part, is 0.29.", "Up to 8 eV, the mean ε₂ of the transitions between bands has a local peak of 22 at 2.6 eV. For light polarised along c, the ε₂ of the transitions between bands is already over 1 at 0.3 eV, the lowest energy that is looked at, so no onset is given. A clear window, in which it stays under 1 just above the plasmon, is looked for only where the plasmon lies under 5 eV.", "At 633 nm, by axis, ε is 15 + 24i across c and −19 + 12i along c. Depending on the polarisation, it reflects 52% across c and 80% along c, a contrast of 28 points.", "The absorption of a small sphere of it in water has no strong, clear peak between 0.5 and 5 eV, but rises to 92 μm² per μm³ by 5 eV. The sphere's plasmon needs ε₁ near −3.5 and a small ε₂.", "From 1.21 eV to 1.76 eV the crystal is hyperbolic: ε₁ is negative for one polarisation and positive for another, and in both larger in size than ε₂. The loss matters least at 1.52 eV, where ε is 17 + 13i across c and −25 + 18i along c. Its lower end is set by the positive ε₁, and just beyond it ε is 12 + 12i across c. Its upper end is set by the positive ε₁, and just beyond it ε is 19 + 20i across c.", "The remaining notes are on the crystal's structure and ground state.", "Learned potentials relaxed some other structures of this formula and put them higher, and DFT didn't calculate them, so one may still be lower."]}, "run_times": {"this_property": ["r²SCAN single point with independent-particle optics (8 atoms, 288 k-points, 80 empty bands): 28 min on 4 vCPUs (AMD EPYC)."]}}